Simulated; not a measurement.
{"step": "Ru(acac)3* → Ru(acac)2* + acac*", "covered_by": "acac*, 2 in the cell, or 1.2 a nm²", "abbreviations": {"acac": "acetylacetonate, C5H7O2"}, "face": "RuAl(100)", "about": "Part of a network of reactions for the thermal atomic layer deposition of RuAl on itself. The slab was cut from the crystal at rev-vdW-DF2's lattice (a = 2.993 Å), and is 8.8 Å thick, with its lowest 57% of atoms held and Al outermost. In rev-vdW-DF2 it had the lowest surface energy of 8 endings of 5 low-index faces that aren't polar, each in its smallest cell, at chemical potentials midway between those of the film's equilibria with its two neighbouring solids. In rev-vdW-DF2's tests of this slab with Cl, CO and an adatom, a finer k-mesh than the energies' moved an energy of adsorption by up to 0.02 eV (0.9%), a wider cell (where the site was the same) by 0.02 eV (0.9%), and more held layers by 0.02 eV (1.2%), where the percentages are of those energies' mean size.", "method": "Plane-wave PAW DFT in our DFT code. rev-vdW-DF2 made the structures and vibrations, from starts that learned potentials proposed, and r²SCAN+rVV10, optB88-vdW and RPBE are single points on those structures. optB88-vdW is close kin to rev-vdW-DF2, so their agreement shows little. RPBE has no dispersion, so it binds large fragments too weakly, to the slab and to each other. A star marks what is adsorbed. Energies are electronic, with no zero-point energy unless they say so. PET-MAD ran with D3 dispersion. The slab is Al72Ru54, with its lowest 72 atoms held, in a cell of 1.61 nm² by 30 Å, with a dipole correction. Its k-mesh is 2×2 shifted for structures and 3×3 for energies, which are extrapolated from a Gaussian smearing of 0.2 eV. Each energy had a search for lower electronic states. rev-vdW-DF2's also tested for a magnet, and the other methods have spin only where it found one. In a bond or a structure the slab's atoms are marked (s) and the layer's (l), and z is from the slab's highest atom under the layer alone. Atoms count as bonded within 1.22 times the sum of their covalent radii plus 0.1 Å, and hollows of different stacking aren't told apart. Wavenumbers are with the slab held still, so by the reduced mass the stretch of a bond to one of its atoms is too low, by up to about half where that atom is much the lighter. The layer is held still too, so the stretch of a heavy atom's bond to one of its light atoms can be several times too low. The layer's copies are spectators, and whatever the equation names is added to them. Every structure has that same count, which stay whole on the slab but are arranged anew, and its energy is taken against the layer alone, as its own search arranged it, which needn't be the lowest way. What is added can squeeze the spectators into the rest of a small cell, which can cost more than on a wide face at this coverage. Only a metal atom that is added, bare or in a complex, may bond to spectators, and not if one of its ligands is their like. Any other bond to one counts as another species, and so as another step. Whether such a layer would form, or last at a process's temperature, isn't tested here. Each reactant and product is at its lowest found, in a cell of its own with the whole layer. But Ru(acac)3* was sought by landing the free molecule, so a lower form may lie behind a barrier. A path may pass through such a form, and the values still count from the given one.", "the_layer_alone_in_rev-vdW-DF2": {"copies_by_their_bonds": {"O to 1 Al (×2)": 2}}, "search": "The learned potential PET-MAD began 32 scans, tried tops in 80 further arrangements of the spectators, and refined the lowest. DFT tried 2 of its lowest paths, and a lower one may exist. Moves between sites, of the spectators too, are taken to be faster than the step.", "known_errors": ["Against 15 barriers of small molecules on Ru, Rh, Ir and NiAl, derived from measurements (three are those of functionals that match molecular beams, one of them RPBE), the mean absolute error was 0.41 eV (46% of the mean size) in rev-vdW-DF2, 0.50 (55%) in r²SCAN+rVV10, 0.35 (39%) in optB88-vdW and 0.16 (18%) in RPBE. On average rev-vdW-DF2 put the 7 from the gas 0.56 eV (77%) too low, the 5 splittings on the surface 0.29 eV (31%) too low and the 3 recombinations 0.28 eV (22%) too high. In rev-vdW-DF2, 29 differences between them of over 0.2 eV (0.87 on average) were 58% off, and 86% had the right sign. So rev-vdW-DF2 missed our pass mark (0.2 eV and 25%, with differences under 50% off and 85% right in sign). RPBE met it. Trends between faces are barely tested. No measured case had a halogen, a precursor or a large ligand, or was on Mo or a silicide.", "In all 26 whole reactions that were checked against tabulated enthalpies (of metal halides, carbonyls and RuO₄), all four methods put the way from the gaseous precursor to the film too far uphill, by a mean 1.6 to 1.9 eV a molecule (47% to 57% of the mean size). Their spread doesn't show this error, and how it's shared among the steps is unknown.", "That check is of clean faces. Among spectators only two values were checked, water's binding among O on Ru and CO's barrier to burning among O on Rh (with 0.44 of a layer, against the measured 0.5), and the mean absolute error was 0.18 eV (20% of the mean size) in rev-vdW-DF2, 0.33 (37%) in r²SCAN+rVV10, 0.18 (21%) in optB88-vdW and 0.27 (30%) in RPBE. These are too few for a pass.", "A lower arrangement may exist. A fragment that is no step's reactant has seldom had such a start.", "Of 161 random states and tops on covered faces, a search twice as long from another seed found one lower by over 0.1 eV for 29 (18%), by 1.12 eV at most, and only a higher one for 25. It found one for 1 of the 2 that had none.", "In 14 random cases with no spin in the narrower cells, VASP's r²SCAN+rVV10 gave the saddles' heights over their two ends within 0.008 eV of this program's on average (1.0% of their mean size), and 0.04 eV at worst."], "outcome": "On the lowest proposed path DFT couldn't converge this step's saddle, so the barrier is only an estimate, which may be too high or too low. The top is no stationary point: DFT relaxed it with its reacting coordinates held where PET-MAD's path was highest, and with springs on any other bond within the adsorbate that was about to part. ", "in_rev-vdW-DF2": {"apart": {"Ru(acac)3*": "C to 1 Al (×2); O to 1 Al (×3)"}, "at_the_top": {"bonds_to_the_slab_Å": {"Ru1–Al(s)": [2.73, 3.01], "O21–Al(s)": [1.85], "C24–Al(s)": [2.14], "O29–Al(s)": [1.82], "O43–Al(s)": [1.79]}, "own_bonds_Å": {"C2–C6": 1.51, "Ru1–O7": 2.05, "C6–O7": 1.29, "C6–C8": 1.41, "C8–C10": 1.41, "C10–C11": 1.51, "Ru1–O15": 2.02, "C10–O15": 1.29, "C16–C20": 1.5, "Ru1–O21": 2.09, "C20–O21": 1.39, "C20–C22": 1.38, "C22–C24": 1.46, "C24–C25": 1.52, "Ru1–O29": 2.06, "C24–O29": 1.44, "C30–C34": 1.51, "Ru1–O35": 2.12, "C34–O35": 1.27, "C34–C36": 1.42, "C36–C38": 1.39, "C38–C39": 1.49, "C38–O43": 1.29}, "bader_charge_e": -2.88, "bader_charges_e": {"Ru1": 1.01, "C2": 0.01, "C6": 0.73, "O7": -1.13, "C8": -0.07, "C10": 0.72, "C11": 0.02, "O15": -1.05, "C16": 0.03, "C20": 0.31, "O21": -1.27, "C22": -0.08, "C24": 0.01, "C25": 0.04, "O29": -1.24, "C30": 0.01, "C34": 0.8, "O35": -1.08, "C36": -0.07, "C38": 0.72, "C39": 0.01, "O43": -1.39}, "work_function_eV": {"the_layer_alone": 2.9, "with_it": 2.94}, "to_the_nearest_spectators_Å": ["H28–H(l) 2.12", "H42–C(l) 2.65"]}}, "notes": ["The clean face's top is no saddle.", "The two faces' tops are bound in unlike ways, so their difference includes a change of path."], "doubts": ["The barrier to getting through the layer from the gas has no estimate here, and may be what limits this step."], "notes_on_the_results": {"doubts": ["Another path has a saddle in rev-vdW-DF2, at +0.94 eV from this top."]}, "run_times": ["a search for a fragment's layers with the learned potential PET-MAD (266 atoms): 10,473 s on 16 vCPUs (AMD EPYC).", "anneals by molecular dynamics, and relaxations with a learned potential, and not DFT (154 atoms): 122 s on one shared H100.", "relaxations with a learned potential, and not DFT (154 atoms): 2 s on one shared H100.", "rev-vdW-DF2 relaxation of a slab in our DFT code, 4 runs (154 atoms): 218 to 863 s each on 16 vCPUs (AMD EPYC).", "rev-vdW-DF2 single point on a slab in our DFT code, with a search for lower electronic states, 3 runs (154 to 197 atoms): 51 to 2,223 s each on 16 vCPUs (AMD EPYC, Intel Xeon).", "a search for a fragment's poses with the learned potential PET-MAD (169 atoms): 2,971 s on 16 vCPUs (AMD EPYC).", "a search for a step's saddles with the learned potential PET-MAD, 2 runs (169 to 197 atoms): 4,691 to 8,553 s each on 16 vCPUs (AMD EPYC, Intel Xeon).", "a search for a fragment's poses among spectators with the learned potential PET-MAD (197 atoms): 1,439 s on 16 vCPUs (AMD EPYC).", "rev-vdW-DF2 search for a saddle and its ends in our DFT code, with the learned potential PET-MAD choosing the steps (197 atoms): 7,314 s on 16 vCPUs (AMD EPYC).", "r²SCAN+rVV10 single point on a slab in our DFT code, with a search for lower electronic states, 2 runs (154 to 197 atoms): 383 to 490 s each on 16 vCPUs (AMD EPYC, Intel Xeon).", "optB88-vdW single point on a slab in our DFT code, with a search for lower electronic states, 2 runs (154 to 197 atoms): 125 to 166 s each on 16 vCPUs (AMD EPYC).", "RPBE single point on a slab in our DFT code, with a search for lower electronic states, 2 runs (154 to 197 atoms): 167 to 520 s each on 16 vCPUs (AMD EPYC, Intel Xeon).", "rev-vdW-DF2 force constants of an adsorbate by finite differences in our DFT code, 8 runs (197 atoms): 894 to 4,773 s each on 16 vCPUs (AMD EPYC, Intel Xeon)."]}